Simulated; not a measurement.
{"material": "amorphous SiO₂/largely crystalline HfO₂ with an oxide layer of 50% Al and 50% Bi", "family": "dipole layers between amorphous silica and largely crystalline hafnia", "design": {"dopant": "Bi", "codopant": "Al", "share": 50}, "added_cations_1e14_per_cm2": {"Al": 3.63, "Bi": 3.63}, "method": "Learned potentials made this structure. NEP89 quenched the two films, and PET-MAD relaxed them, and then, with every mass set to 25 u, melted the middle of the stack at 5000 K, held it at 3200 K for 4.5 ps, cooled it to 1400 K in 9 ps and then to 100 K, and relaxed it. r²SCAN at 500 eV (PAW, Γ point, dipole correction) then relaxed it for up to 12 steps, towards 0.12 eV/Å. Atoms tagged 0 stayed where the potentials put them, and those tagged 2 moved as one body. The undoped stacks' and crystalline oxides' values were calculated beforehand in the DFT code, with the same PAW files. A threshold shift is the vacuum step of a blank, which is the same stack with a layer of HfO₂, less this stack's.", "check_against_measurements": "This method missed its check: for six elements, differences between mean shifts were 0.32 V off, where 0.25 was allowed and predicting no change gives 0.44. That supports a large change's direction, and not its size. The other quantities are unchecked. Measured with Al alone, in other stacks: +40 mV for each 10¹⁴/cm² (Suarez-Segovia et al., IEEE Electron Device Letters), and +0.12 V for 0.56 nm of its oxide (Zheng et al., IEEE Transactions on Electron Devices, 2022). No measured shift was compared for Bi.", "limits": "There is no silicon channel, gate metal or fixed charge, and the layer was put at the interface by hand. The potentials have no explicit long-range electrostatics. PET-MAD's energies favour large dipoles more than r²SCAN's do, so it probably exaggerates differences between layers. The slab's free faces can set its gap. The melt's height is fixed by an assumed volume for each oxide, which the added thickness mostly repeats.", "note": "This is one small glass. Its step scatters from glass to glass by 0.6 to 1.2 V, depending on the layer, so only the mean of many is a prediction. A state's shares are as the DFT code divides it among the atoms, and another division would give other shares.", "zero_of_the_shifts": "The blank only adds HfO₂ to HfO₂, which should shift nothing, yet its vacuum step lies 0.26 ± 0.05 V from that of the stack with no layer, for an unknown cause. So the zero of these shifts is unsure by about that much, and those from the blank were mostly more negative than the measured ones.", "threshold_shift_of_all_cells_V": {"mean": -0.333, "standard_error": 0.073, "cells": 126, "mean_from_the_stack_with_no_layer": -0.07}, "r2SCAN": {"vacuum_step_hafnia_less_silica_eV": -1.53, "slab_gap_eV": 3.397, "highest_filled_state_shares": {"Si": 0.0, "O": 0.94, "Hf": 0.01, "Bi": 0.01, "Al": 0.05}, "lowest_empty_state_shares": {"Si": 0.02, "O": 0.44, "Hf": 0.06, "Bi": 0.48, "Al": 0.01}, "threshold_shift_V": 0.679, "largest_force_left_eV_per_angstrom": 0.48, "dopants": {"Al": {"effective_coordination_number": 4.32, "oxygen_bond_angstrom": 1.83, "share_of_its_oxygens_on_Si": 0.21, "share_of_its_oxygens_on_Hf": 0.57}, "Bi": {"effective_coordination_number": 3.45, "oxygen_bond_angstrom": 2.184, "share_of_its_oxygens_on_Si": 0.47, "share_of_its_oxygens_on_Hf": 0.4}}, "Si_O_Si_bridges": 44, "oxygens_on_one_Si": 8, "O_O_bonds": 0}, "structure_from_the_learned_potentials": {"cell_angstrom": [10.5, 10.5, 29.0], "elements": "Si O Si O O O O O O Si O O O O Si Si O Si O Si O O O O Si O Si Si O O Si O O Si Si Si O O O Si O Si O O O Si Si Si Si O O O O O O O O O O O Si Si O O Si O O Si O O O O O O O Hf Hf O O Hf O O O Hf O O Hf O Hf O O Hf O Hf O O Hf Hf O O Hf O O Hf O O O O Hf Hf Hf O O O O O Hf O Hf O O O O O O O O Hf Hf O O O Hf Hf Hf O O O O O O Hf Hf O Bi Bi O O O Bi O O O O O O Bi Al Al O O Al Al O", "tags": "00010100001101010001111001111001111101100101001000011001000111011110001111212111112121212121211111221211212122221112212222211211122122121222122211111111111111111111", "positions_angstrom": [[9.522, 5.212, 6.401], [1.116, 10.161, 7.611], [8.882, 2.516, 6.394], [2.387, 9.852, 11.644], [2.77, 6.05, 5.568], [6.556, 2.363, 10.812], [8.828, 3.955, 5.617], [6.67, 3.954, 8.967], [2.35, 8.626, 5.686], [1.227, 9.735, 6.022], [0.983, 8.243, 13.049], [1.031, 5.663, 12.595], [7.623, 1.512, 6.127], [4.492, 8.135, 10.188], [9.323, 7.994, 6.341], [3.392, 4.401, 9.132], [2.025, 3.406, 5.306], [4.542, 7.228, 8.852], [2.175, 1.933, 7.357], [3.208, 0.542, 10.954], [8.866, 1.282, 10.565], [0.784, 1.808, 9.545], [2.587, 1.962, 11.436], [5.944, 7.46, 8.033], [6.15, 8.318, 6.653], [5.728, 8.799, 12.421], [0.3, 7.059, 12.13], [9.629, 7.798, 9.491], [2.952, 0.386, 9.358], [8.635, 5.38, 7.769], [1.447, 2.0, 5.899], [7.036, 10.004, 10.546], [4.759, 0.507, 11.369], [6.113, 10.259, 11.856], [0.578, 4.175, 13.117], [1.421, 2.802, 10.689], [1.71, 0.561, 5.179], [4.289, 3.096, 9.494], [5.581, 6.292, 11.805], [3.375, 7.465, 6.137], [9.518, 6.581, 5.558], [8.146, 2.605, 11.154], [7.717, 8.217, 6.233], [4.266, 5.722, 9.424], [3.365, 7.484, 7.762], [2.111, 4.739, 6.282], [2.474, 8.921, 12.958], [8.258, 4.146, 8.744], [6.875, 0.624, 7.293], [3.033, 4.495, 7.578], [9.944, 7.774, 7.847], [6.833, 0.471, 13.116], [1.771, 3.456, 13.894], [5.924, 9.937, 6.745], [8.842, 2.826, 7.992], [9.575, 9.374, 9.922], [4.935, 7.755, 5.682], [0.576, 4.932, 6.781], [10.242, 9.147, 5.652], [0.327, 7.23, 10.505], [8.383, 10.432, 9.77], [5.82, 2.671, 9.398], [5.98, 1.523, 8.286], [8.271, 7.048, 9.928], [4.79, 7.666, 11.74], [8.747, 3.929, 10.297], [9.308, 6.987, 12.774], [1.67, 0.915, 8.509], [10.326, 1.927, 6.022], [8.086, 10.448, 8.138], [2.047, 4.153, 10.014], [3.422, 7.635, 12.609], [10.321, 6.852, 17.891], [7.594, 10.316, 16.028], [1.493, 4.656, 23.817], [4.912, 10.337, 18.487], [8.498, 6.101, 22.287], [1.301, 8.95, 19.7], [8.446, 8.78, 19.582], [1.465, 0.056, 18.247], [3.356, 6.611, 18.156], [2.886, 4.152, 18.82], [6.741, 2.265, 21.811], [8.681, 5.223, 18.254], [1.486, 2.212, 23.754], [8.315, 7.832, 15.222], [3.242, 3.508, 23.393], [1.79, 1.264, 19.817], [6.743, 3.515, 23.397], [7.669, 3.637, 18.64], [4.996, 9.906, 23.813], [3.415, 2.473, 19.683], [10.24, 7.508, 21.796], [3.151, 7.866, 19.694], [8.26, 0.96, 20.02], [1.931, 0.614, 16.456], [8.227, 10.352, 18.318], [5.601, 2.19, 16.404], [6.746, 10.235, 22.0], [8.499, 9.913, 23.811], [4.826, 5.198, 18.483], [3.246, 4.979, 22.001], [4.988, 8.855, 19.932], [6.775, 2.372, 19.758], [10.242, 10.234, 21.99], [10.068, 10.209, 17.798], [3.241, 2.258, 21.805], [6.617, 6.23, 18.227], [4.996, 0.849, 22.291], [10.246, 8.762, 23.379], [1.494, 0.846, 22.279], [10.235, 2.262, 21.8], [5.754, 7.542, 15.645], [4.966, 6.368, 20.205], [8.556, 6.285, 20.077], [8.494, 2.22, 23.763], [4.996, 6.097, 22.29], [8.199, 2.934, 12.713], [3.247, 8.76, 23.383], [6.756, 7.513, 21.805], [3.249, 7.506, 21.801], [3.248, 10.231, 21.993], [4.99, 4.658, 23.821], [4.05, 1.672, 17.937], [8.398, 5.464, 16.226], [1.495, 7.465, 23.749], [3.182, 9.407, 18.232], [1.467, 5.372, 18.112], [10.231, 7.744, 19.715], [8.506, 7.469, 23.762], [6.745, 4.985, 22.008], [7.384, 2.544, 15.226], [8.494, 0.853, 22.285], [1.495, 6.092, 22.283], [6.654, 7.634, 19.66], [4.989, 2.215, 23.767], [6.525, 9.063, 17.95], [5.001, 7.466, 23.76], [8.495, 4.663, 23.818], [10.245, 4.979, 21.997], [5.024, 1.061, 20.186], [6.751, 8.763, 23.389], [10.241, 3.509, 23.389], [1.497, 9.906, 23.804], [8.413, 0.776, 14.388], [9.984, 6.678, 15.247], [5.171, 3.662, 19.787], [6.592, 1.232, 18.02], [7.056, 5.314, 14.042], [3.364, 4.322, 14.866], [2.96, 9.78, 14.198], [10.39, 4.249, 18.319], [0.315, 3.241, 11.793], [5.18, 4.06, 16.784], [9.789, 4.392, 14.11], [4.044, 2.102, 15.131], [7.655, 5.921, 11.698], [7.101, 6.521, 15.335], [3.311, 0.436, 15.438], [1.447, 6.4, 20.072], [4.925, 10.394, 16.23], [8.061, 3.902, 14.225], [6.244, 9.118, 16.114], [1.971, 5.068, 16.215]]}, "structure_after_r2SCAN": {"cell_angstrom": [10.5, 10.5, 29.0], "elements": "Si O Si O O O O O O Si O O O O Si Si O Si O Si O O O O Si O Si Si O O Si O O Si Si Si O O O Si O Si O O O Si Si Si Si O O O O O O O O O O O Si Si O O Si O O Si O O O O O O O Hf Hf O O Hf O O O Hf O O Hf O Hf O O Hf O Hf O O Hf Hf O O Hf O O Hf O O O O Hf Hf Hf O O O O O Hf O Hf O O O O O O O O Hf Hf O O O Hf Hf Hf O O O O O O Hf Hf O Bi Bi O O O Bi O O O O O O Bi Al Al O O Al Al O", "tags": "00010100001101010001111001111001111101100101001000011001000111011110001111212111112121212121211111221211212122221112212222211211122122121222122211111111111111111111", "positions_angstrom": [[9.522, 5.212, 6.401], [1.116, 10.161, 7.611], [8.882, 2.516, 6.394], [2.408, 9.753, 11.542], [2.77, 6.05, 5.568], [6.566, 2.368, 10.823], [8.828, 3.955, 5.617], [6.67, 3.954, 8.967], [2.35, 8.626, 5.686], [1.227, 9.735, 6.022], [1.03, 8.193, 13.001], [1.104, 5.64, 12.458], [7.623, 1.512, 6.127], [4.542, 8.13, 10.183], [9.323, 7.994, 6.341], [3.404, 4.392, 9.126], [2.025, 3.406, 5.306], [4.542, 7.228, 8.852], [2.175, 1.933, 7.357], [3.225, 0.476, 10.907], [8.856, 1.253, 10.573], [0.766, 1.774, 9.532], [2.592, 1.885, 11.398], [5.944, 7.46, 8.033], [6.15, 8.318, 6.653], [5.758, 8.742, 12.411], [0.342, 7.026, 12.079], [9.609, 7.768, 9.489], [2.978, 0.38, 9.31], [8.635, 5.38, 7.769], [1.447, 2.0, 5.899], [7.02, 9.966, 10.506], [4.764, 0.455, 11.359], [6.119, 10.204, 11.827], [0.746, 4.142, 13.0], [1.448, 2.752, 10.655], [1.71, 0.561, 5.179], [4.306, 3.095, 9.494], [5.634, 6.221, 11.761], [3.375, 7.465, 6.137], [9.518, 6.581, 5.558], [8.162, 2.596, 11.16], [7.717, 8.217, 6.233], [4.253, 5.726, 9.43], [3.365, 7.484, 7.762], [2.111, 4.739, 6.282], [2.533, 8.819, 12.851], [8.258, 4.146, 8.744], [6.875, 0.624, 7.293], [3.033, 4.495, 7.578], [9.944, 7.774, 7.847], [6.865, 0.435, 13.055], [2.015, 3.424, 13.637], [5.924, 9.937, 6.745], [8.842, 2.826, 7.992], [9.554, 9.342, 9.934], [4.935, 7.755, 5.682], [0.576, 4.932, 6.781], [10.242, 9.147, 5.652], [0.336, 7.215, 10.467], [8.378, 10.412, 9.762], [5.834, 2.668, 9.403], [5.98, 1.523, 8.286], [8.288, 6.983, 9.98], [4.846, 7.597, 11.711], [8.743, 3.923, 10.298], [9.369, 6.979, 12.812], [1.67, 0.915, 8.509], [10.326, 1.927, 6.022], [8.086, 10.448, 8.138], [2.061, 4.113, 9.998], [3.444, 7.512, 12.508], [10.621, 6.521, 17.611], [7.959, 10.123, 15.718], [1.827, 4.34, 23.497], [5.23, 10.028, 18.14], [8.832, 5.785, 21.967], [1.628, 8.648, 19.453], [8.752, 8.49, 19.286], [1.758, -0.236, 17.995], [3.671, 6.313, 17.909], [3.207, 3.846, 18.51], [7.075, 1.949, 21.491], [9.072, 4.85, 18.01], [1.821, 1.896, 23.434], [8.269, 7.519, 15.568], [3.576, 3.192, 23.073], [2.102, 0.952, 19.564], [7.077, 3.199, 23.078], [7.934, 3.384, 18.422], [5.33, 9.59, 23.494], [3.73, 2.166, 19.387], [10.574, 7.192, 21.476], [3.456, 7.594, 19.394], [8.599, 0.665, 19.691], [2.245, 0.487, 16.29], [8.554, 10.061, 17.982], [5.884, 1.931, 16.138], [7.08, 9.919, 21.68], [8.833, 9.597, 23.491], [5.112, 4.868, 18.213], [3.58, 4.663, 21.682], [5.318, 8.53, 19.582], [7.073, 2.035, 19.461], [10.577, 9.918, 21.67], [10.405, 9.759, 17.523], [3.575, 1.942, 21.486], [6.9, 6.009, 17.679], [5.33, 0.533, 21.971], [10.58, 8.446, 23.06], [1.828, 0.53, 21.959], [10.569, 1.946, 21.48], [5.784, 7.346, 15.477], [5.403, 6.032, 19.874], [8.831, 5.993, 19.745], [8.828, 1.904, 23.443], [5.33, 5.781, 21.97], [8.278, 2.908, 12.72], [3.582, 8.444, 23.064], [7.09, 7.197, 21.485], [3.584, 7.19, 21.481], [3.582, 9.915, 21.673], [5.324, 4.342, 23.502], [4.395, 1.411, 17.648], [8.689, 4.984, 16.009], [1.83, 7.149, 23.429], [3.47, 9.128, 17.933], [1.797, 5.088, 17.813], [10.535, 7.483, 19.41], [8.84, 7.153, 23.442], [7.079, 4.669, 21.688], [7.708, 2.372, 15.169], [8.828, 0.537, 21.965], [1.829, 5.776, 21.963], [6.985, 7.334, 19.287], [5.323, 1.899, 23.447], [6.872, 8.812, 17.644], [5.335, 7.15, 23.44], [8.829, 4.347, 23.498], [10.579, 4.663, 21.677], [5.334, 0.73, 19.869], [7.085, 8.447, 23.07], [10.576, 3.193, 23.069], [1.831, 9.59, 23.484], [8.625, 0.74, 14.075], [10.046, 6.59, 15.116], [5.466, 3.34, 19.508], [6.912, 0.955, 17.719], [7.124, 5.181, 14.119], [3.702, 4.143, 14.564], [3.091, 9.657, 14.058], [10.757, 3.894, 18.06], [0.336, 3.196, 11.732], [5.497, 3.848, 16.477], [9.999, 4.345, 14.014], [4.322, 1.915, 14.859], [7.685, 5.836, 11.787], [7.056, 6.145, 15.683], [3.612, 0.273, 15.249], [1.758, 6.103, 19.765], [5.271, 10.186, 15.934], [8.288, 3.89, 14.36], [6.665, 8.813, 15.771], [2.329, 4.868, 15.935]]}, "run_times": ["melt and quench of 2 cells with the learned potential PET-MAD, 64 runs (164 atoms): 3,528 to 5,524 s each on 4 vCPUs (AMD EPYC).", "r²SCAN relaxation, 128 runs (164 atoms): 132 to 892 s each on 16 vCPUs (AMD EPYC, Intel Xeon).", "HSE06 single point, 4 runs (164 atoms): 434 to 742 s each on 16 vCPUs (AMD EPYC, Intel Xeon)."]}